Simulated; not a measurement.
{"formula": "C13H10BrNO2", "space_group": "P-1", "property": "orbital make-up of the electronic states", "method": {"name": "r²SCAN+rVV10, with Löwdin's projections of the states", "program": "our DFT code", "known_error": "In our tests on 61 crystals, our DFT code and VASP agreed within 0.05 eV on a centre and 1 point on a share nine times in ten, but another choice of orbitals often changes a share by 10 to 60% of itself, and typically moves a centre by 0.1 eV, or by 0.3 for an early metal's d and 0.7 for a metal's p."}, "notes": ["Our DFT code projects the states on free atoms' orbitals, made orthogonal by Löwdin's method, and our own script averages over energy, so counts and shares are approximate.", "A shell's centre is the mean energy of the middle 80% of its filled states, over all its element's atoms, and its marks are the means around their 10% and 90% points. Its count includes its share of the bonds, so a formally empty shell has one too.", "Energies are from the valence-band top, and states are counted down to −12 eV. A shell may have gaps between its marks, so its centre is a mean and needn't be a level. Weight in a distant band can pull a mark far out, and the centre too.", "The shares of the highest filled and the lowest empty state are means over any states that are degenerate with them. Those within 0.3 eV can differ, since a flatter band nearby can outweigh that state.", "The rest of the states lies in shells that aren't named, such as most elements' outer s, or in no orbital, as between the atoms.", "These states are calculated without spin–orbit coupling, which would split Br 4p.", "The remaining notes are on the crystal's structure and ground state.", "In a crystal of molecules, the gap in r²SCAN+rVV10 was typically 35 to 45% narrower than by G₀W₀ in our tests."], "caution": "Some of these results are doubtful; see the notes after them.", "values": {"filled_shells": {"C 2p": {"electrons_per_atom": 2.7, "centre_eV": -5.35, "lower_mark_eV": -9.7, "upper_mark_eV": -1.7}, "H 1s": {"electrons_per_atom": 0.7, "centre_eV": -5.76, "lower_mark_eV": -10.1, "upper_mark_eV": -3.1}, "O 2p": {"electrons_per_atom": 4.5, "centre_eV": -4.27, "lower_mark_eV": -8.4, "upper_mark_eV": -0.6}, "N 2p": {"electrons_per_atom": 3.5, "centre_eV": -3.63, "lower_mark_eV": -4.8, "upper_mark_eV": -2.7}, "Br 4p": {"electrons_per_atom": 5.0, "centre_eV": -2.44, "lower_mark_eV": -5.5, "upper_mark_eV": -1.1}}, "shares_within_0.3_eV_of_the_valence_band_top_percent": {"C 2p": 58, "O 2p": 21, "Br 4p": 18, "H 1s": 2, "the rest": 1}, "shares_within_0.3_eV_of_the_conduction_band_bottom_percent": {"C 2p": 67, "O 2p": 15, "H 1s": 8, "N 2p": 1, "the rest": 8}, "shares_of_the_highest_filled_state_percent": {"C 2p": 61, "O 2p": 24, "Br 4p": 11, "H 1s": 2, "the rest": 1}, "shares_of_the_lowest_empty_state_percent": {"C 2p": 79, "O 2p": 4, "H 1s": 4, "N 2p": 2, "Br 4p": 1, "the rest": 10}}, "structure": {"cell": {"a": 7.498, "b": 8.974, "c": 9.233, "alpha": 84.59, "beta": 74.08, "gamma": 67.02}, "sites": [["C", "2i", 0.0152, 0.4108, 0.201], ["C", "2i", 0.0624, 0.6705, 0.8702], ["C", "2i", 0.0937, 0.4311, 0.7451], ["C", "2i", 0.1439, 0.8278, 0.4098], ["C", "2i", 0.1951, 0.9055, 0.2603], ["C", "2i", 0.2551, 0.5945, 0.8902], ["C", "2i", 0.2832, 0.356, 0.7683], ["C", "2i", 0.31, 0.7576, 0.4885], ["C", "2i", 0.3421, 0.0691, 0.7851], ["C", "2i", 0.3618, 0.4359, 0.8394], ["C", "2i", 0.4129, 0.8241, 0.1778], ["C", "2i", 0.4361, 0.1853, 0.729], ["C", "2i", 0.4593, 0.8408, 0.4412], ["H", "2i", 0.0268, 0.2069, 0.0878], ["H", "2i", 0.0322, 0.3683, 0.69], ["H", "2i", 0.0964, 0.907, 0.192], ["H", "2i", 0.1641, 0.0319, 0.2849], ["H", "2i", 0.2447, 0.767, 0.6101], ["H", "2i", 0.3166, 0.6553, 0.9468], ["H", "2i", 0.3836, 0.6277, 0.4599], ["H", "2i", 0.3778, 0.9702, 0.4654], ["H", "2i", 0.4269, 0.2048, 0.4956], ["H", "2i", 0.4479, 0.8804, 0.069], ["O", "2i", 0.022, 0.1752, 0.5362], ["O", "2i", 0.4505, 0.6572, 0.1474], ["N", "2i", 0.2649, 0.9795, 0.8337], ["Br", "2i", 0.2828, 0.3052, 0.2183]], "relaxed_in": "r²SCAN+rVV10", "starting_structure": "a measured one from the Crystallography Open Database"}, "ground_state": {"method": "r²SCAN+rVV10", "program": "our DFT code", "energy_above_hull_meV_per_atom": 299, "magnetic_order": "none"}, "notes_on_the_results": {"notes": ["What a shell has below the lowest energy that is counted, as in the 2s bands of N, O and F, is left out, so its count can be short. That limit may run through a band here, so the marks and centres of H 1s may depend on it."]}, "run_times": {"this_property": ["Our DFT code, r²SCAN+rVV10 single point with density of states (54 atoms, 36 k-points, 441-point k-mesh for the density of states): 4.6 min on 16 vCPUs (Intel Xeon)."]}}